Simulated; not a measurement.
{"formula": "Ba2In2O5", "space_group": "Ima2", "property": "spontaneous polarisation and its reversal", "method": {"name": "r²SCAN, by the Berry phase along a path from a relaxed non-polar structure, at 0 K", "program": "The DFT code, with our own scripts for that structure, the path, the branch and the barrier", "known_error": "In our tests on 22 ferroelectric phases, the polarisation at 0 K was typically 28% from the one measured at finite temperature and usually too high, by half or more in all five with barriers under 5 meV per atom. At worst it was 6.6 times the measured one in SrBi₂Ta₂O₉ and 3.5 times in Sn₂P₂S₆, or 1.9 and 2.3 times other published values, which we took up only after seeing those misses. No measurement tests the barrier or the field."}, "notes": ["The polarisation is the change from the reference, a non-polar structure halfway to the reversed crystal, on the one branch that the Berry phase follows over 6 points of a path from there to the crystal, which are interpolated and not relaxed. It is the charge that this route carries, and one that moves other atoms, or turns whole molecules, can give another size or the opposite sign.", "The reference was relaxed with its symmetry held, and is given with its own axes, origin and order of sites.", "The shifts of the crystal's sites run from the reference to the crystal, and are measured from the mean of the O atoms.", "The reference is the top of the path. Another route could be easier.", "The ideal field comes from the path's steepest slope of the energy against the polarisation, with the whole crystal turning over at once. Real crystals switch at far lower fields, by moving the walls between domains, if they don't break down first.", "Of two possible references that were found, DFT was given only the one that a learned potential, PET-OMat, chose after relaxing each itself. No value here is the potential's.", "The remaining notes are on the crystal's structure and ground state.", "The gap of an oxide of Zn, Cd, In or tetravalent Sn in r²SCAN is often half the real one."], "caution": "The crystal's structure or ground state is in some doubt; see the notes after the results.", "values": {"spontaneous_polarisation_μC_per_cm2": 27.5, "switching_barrier_upper_bound_meV_per_atom": 68.5, "polar_well_depth_upper_bound_meV_per_atom": 68.5, "ideal_switching_field_upper_bound_MV_per_cm": 36.7, "its_components_along_the_axes_μC_per_cm2": {"c": 27.5}, "quanta_between_branches_μC_per_cm2": {"c": 31.3}, "shifts_along_the_polarisation_Å": {"Ba": 0.22, "In1": 0.19, "In2": 0.38, "O1": -0.56, "O2": 0.21, "O3": 0.07}, "reference_band_gap_eV": 1.11, "reference_energy_above_the_crystal_meV_per_atom": 68.5, "reference_structure": {"space_group": "Imma", "cell": {"a": 5.821, "b": 17.139, "c": 6.14}, "sites": [["Ba", "8h", 0, 0.1079, 0.4838], ["In", "4a", 0, 0, 0], ["In", "4e", 0, 0.25, 0.9352], ["O", "4e", 0, 0.25, 0.6024], ["O", "8g", 0.25, 0.506, 0.25], ["O", "8h", 0, 0.1379, 0.041]]}}, "structure": {"cell": {"a": 16.709, "b": 6.135, "c": 5.983}, "sites": [["Ba", "8c", 0.1089, 0.0152, 0], ["In", "4a", 0, 0, 0.4952], ["In", "4b", 0.25, 0.5632, 0.0263], ["O", "4b", 0.25, 0.6332, 0.3686], ["O", "8c", 0.008, 0.7459, 0.2488], ["O", "8c", 0.1371, 0.0537, 0.4741]], "relaxed_in": "r²SCAN", "starting_structure": "a calculated one from the Materials Project"}, "ground_state": {"method": "r²SCAN", "program": "dft", "energy_above_hull_meV_per_atom": 1, "magnetic_order": "none"}, "notes_on_the_results": {"notes": ["The path has a gap at every point that was calculated.", "The remaining notes are on the crystal's structure and ground state.", "Learned potentials relaxed some other structures of this formula and put them higher, and DFT didn't calculate them, so one may still be lower."]}, "run_times": {"this_property": ["The learned potential PET-OMat, screening of polarisation-switching paths (18 atoms, 2 paths): 15 s on 4 vCPUs (Intel Xeon).", "r²SCAN relaxation (18 atoms, 32 k-points, 9 steps): 2.8 min on 4 vCPUs (Intel Xeon).", "r²SCAN single point (18 atoms, 144 k-points): 14 s on 4 vCPUs (AMD EPYC).", "r²SCAN single point with band energies (18 atoms, 32 k-points, bands at 60 k-points): 11 s on 16 vCPUs (AMD EPYC).", "r²SCAN single point with band energies (18 atoms, 32 k-points, bands at 4 k-points): 12 s on 4 vCPUs (AMD EPYC).", "r²SCAN single point with Berry-phase polarisation, 6 runs (18 atoms, 5×5×5 k-mesh): 57 s to 1.9 min each on 4 vCPUs, summing to 9.2 min.", "Together these used 53 vCPU-minutes."]}}